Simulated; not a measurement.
{"step": "CH3C(CH)O* → CH3CCH* + O*", "face": "NiSi(111)", "about": "Part of a network of reactions for the thermal atomic layer deposition of NiSi on itself. The slab was cut from the crystal at rev-vdW-DF2's lattice (a = 5.156, b = 3.364, c = 5.600 Å), and is 8.2 Å thick, with its lowest 57% of atoms held and Ni and Si outermost. In rev-vdW-DF2 it had the lowest surface energy, by only 1 to 3%, of 39 endings of 9 low-index faces that aren't polar, each in its smallest cell, at chemical potentials midway between those of the film's equilibria with its two neighbouring solids. In rev-vdW-DF2's tests of this slab with Cl, CO and an adatom, a finer k-mesh than the energies' moved an energy of adsorption by up to 0.01 eV (0.8%), a wider cell (where the site was the same) by 0.009 eV (0.7%), and more held layers by 0.03 eV (2.3%), where the percentages are of those energies' mean size.", "method": "Plane-wave PAW DFT in our DFT code. rev-vdW-DF2 made the structures and vibrations, from starts that learned potentials proposed, and r²SCAN+rVV10, optB88-vdW and RPBE are single points on those structures. optB88-vdW is close kin to rev-vdW-DF2, so their agreement shows little, and RPBE has no dispersion, so it binds large fragments too weakly. A star marks what is adsorbed. Each fragment is alone in its cell on a clean face, where a film that grows is crowded and rough. Energies are electronic, with no zero-point energy unless they say so. The slab is Ni42Si48, with its lowest 51 atoms held, in a cell of 1.16 nm² by 25 Å, with a dipole correction. Its k-mesh is 2×2 shifted for structures and 3×3 shifted for energies, which are extrapolated from a Gaussian smearing of 0.2 eV. Each energy had a search for lower electronic states. rev-vdW-DF2's also tested for a magnet, and the other methods have spin only where it found one. Wavenumbers are with the slab held still, so by the reduced mass the stretch of a bond to one of its atoms is too low, by up to about half where that atom is much the lighter. Reactants and products are each at their lowest found, and apart, from runs that aren't among those timed here. Atoms count as bonded within 1.22 times the sum of their covalent radii plus 0.1 Å, and hollows of different stacking aren't told apart.", "search": "The learned potential PET-MAD began 18 scans and 40 guesses with the bonds half made, and refined the lowest, which it also tried at 24 other places. Another learned potential climbed from 32 copies of the lowest tops. DFT tried 4 of the lowest paths, and a lower one may exist. Moves between sites and conformers are taken to be faster than the step. One calculator jumped between all these structures, which is the likely cause of any warning on its trajectory's energy.", "known_errors": ["Against 15 barriers of small molecules on Ru, Rh, Ir and NiAl, derived from measurements (three are those of functionals that match molecular beams, one of them RPBE), the mean absolute error was 0.41 eV (46% of the mean size) in rev-vdW-DF2, 0.50 (55%) in r²SCAN+rVV10, 0.35 (39%) in optB88-vdW and 0.16 (18%) in RPBE. On average rev-vdW-DF2 put the 7 from the gas 0.56 eV (77%) too low, the 5 splittings on the surface 0.29 eV (31%) too low and the 3 recombinations 0.28 eV (22%) too high. In rev-vdW-DF2, 29 differences between them of over 0.2 eV (0.87 on average) were 58% off, and 86% had the right sign. So rev-vdW-DF2 missed our pass mark (0.2 eV and 25%, with differences under 50% off and 85% right in sign). RPBE met it. Trends between faces are barely tested. No measured case had a halogen, a precursor or a large ligand, or was on Mo or a silicide.", "A random 162 steps were searched again on PET-MAD alone, about three times as hard and from another seed. In rev-vdW-DF2 its top was over 0.1 eV lower (about 14% of a typical barrier) in 24, and that much higher in 11. Only 10 of the lower ones were converged saddles that lead to the products, and those were at most 0.5 eV lower.", "As a test of the program alone, VASP made r²SCAN+rVV10 single points on the same structures for 1099 steps of smaller fragments without spin. Its barriers differed from our DFT code's by a mean 0.004 eV (0.6% of their mean size), and by at most 0.03."], "outcome": "The top is a saddle that was converged on DFT's forces, with a negative curvature along its mode. DFT relaxations from its two sides gave the structures before and after it. Those could stop at 0.05 eV/Å, so either may be a shelf and no true minimum.", "top_above_the_reactants_eV": {"rev-vdW-DF2": 1.05, "r²SCAN+rVV10": 1.19, "optB88-vdW": 1.04, "RPBE": 1.28, "range": "0.24 eV, 21% of their mean size (0.15 eV without RPBE)"}, "reaction_energy_eV": {"rev-vdW-DF2": -0.78, "r²SCAN+rVV10": -0.9, "optB88-vdW": -0.8, "RPBE": -0.68, "range": "0.22 eV, 28% of their mean size (0.12 eV without RPBE)", "signs": "agree"}, "rates": {"about": "By transition-state theory, at kT/h over the highest in free energy of the top and the two sides, with no tunnelling, diffusion or count of equivalent paths. Where two fragments meet, a constant is per site, and is to be multiplied by both coverages. The adsorbate's atoms vibrate harmonically on a rigid slab, with imaginary modes and those under 50 cm⁻¹ raised to that, which understates the entropy of what is loosely bound.", "°C": [200, 300, 400], "forward": {"rev-vdW-DF2_zero_point_change_to_the_top_eV": -0.06, "rev-vdW-DF2_prefactor_over_the_top_at_300_°C_per_s": "8.2e+11", "log10_rate_constant_per_s": {"rev-vdW-DF2": [1.4, 3.2, 4.6], "r²SCAN+rVV10": [-0.2, 2.0, 3.5], "optB88-vdW": [1.4, 3.3, 4.6], "RPBE": [-1.1, 1.2, 2.8], "range": [2.5, 2.1, 1.8], "range_without_RPBE": [1.6, 1.3, 1.1]}}, "backward": {"rev-vdW-DF2_zero_point_change_to_the_top_eV": -0.03, "rev-vdW-DF2_prefactor_over_the_top_at_300_°C_per_s": "3.2e+12", "log10_rate_constant_per_s": {"rev-vdW-DF2": [-6.7, -3.3, -0.9], "r²SCAN+rVV10": [-9.5, -5.7, -3.0], "optB88-vdW": [-6.8, -3.4, -1.1], "RPBE": [-8.1, -4.5, -2.0], "range": [2.8, 2.4, 2.1], "range_without_RPBE": [2.8, 2.4, 2.1]}}}, "in_rev-vdW-DF2": {"apart": {"CH3C(CH)O*": "C to 2 Si; O to 1 Si", "CH3CCH*": "C to 1 Ni and 1 Si (×2)", "O*": "O to 2 Si"}, "along_the_path": {"before": {"eV_against_the_top_on_the_structures_mesh": -0.45, "parting_C3–O8_Å": 1.46, "bonded": "C to 1 Ni and 1 Si; C to 1 Si; O to 1 Si"}, "top": {"eV_against_the_top_on_the_structures_mesh": 0.0, "parting_C3–O8_Å": 1.81, "bonded": "C to 1 Ni and 1 Si; C to 1 Si; O to 2 Si"}, "after": {"eV_against_the_top_on_the_structures_mesh": -0.99, "parting_C3–O8_Å": 3.11, "bonded": "C to 1 Ni and 1 Si; C to 1 Si; O to 2 Si"}}, "at_the_top": {"bonds_to_the_slab_Å": {"C1–Si(s)": [1.91], "C1–Ni(s)": [2.06], "C3–Si(s)": [1.93], "O8–Si(s)": [1.74, 2.0]}, "own_bonds_Å": {"C1–H2": 1.1, "C1–C3": 1.47, "C3–C4": 1.5, "C4–H5": 1.1, "C4–H6": 1.1, "C4–H7": 1.1}, "bader_charge_e": -2.49, "bader_charges_e": {"C1": -0.84, "H2": 0.03, "C3": -0.45, "C4": 0.04, "H5": 0.02, "H6": 0.02, "H7": 0.02, "O8": -1.34}, "work_function_eV": {"clean": 4.92, "with_it": 4.58}, "d_band_centre_of_the_bonded_atoms_when_clean_eV": -1.9, "largest_move_of_a_slab_atom_Å": 0.7, "wavenumbers_cm-1": "375i 164 188 237 277 311 364 466 503 575 649 768 922 987 1058 1156 1201 1345 1414 1423 2925 2951 2990 3018", "structure_Å": "C1 0.00 0.00 0.90; H2 -0.61 0.08 1.82; C3 1.44 0.17 1.13; C4 1.94 -0.14 2.51; H5 1.34 0.38 3.28; H6 3.00 0.14 2.63; H7 1.86 -1.23 2.68; O8 1.89 1.92 1.02; Si(s) -0.43 -1.43 -0.30; Ni(s) -1.18 0.99 -0.46; Si(s) 2.52 -0.42 -0.34; Si(s) 0.93 2.31 -0.38; Si(s) 3.65 2.29 0.16"}}, "run_times": ["a search for a fragment's poses with the learned potential PET-MAD (98 atoms): 598 s on 16 vCPUs (AMD EPYC).", "a search for a step's saddles with the learned potential PET-MAD (98 atoms): 1,274 s on 16 vCPUs (Intel Xeon).", "rev-vdW-DF2 search for a saddle and its ends in our DFT code, with the learned potential PET-MAD choosing the steps, 2 runs (98 atoms): 632 to 637 s each on 16 vCPUs (AMD EPYC).", "rev-vdW-DF2 relaxation of a slab in our DFT code (90 atoms): 40 s on 16 vCPUs (AMD EPYC).", "rev-vdW-DF2 single point on a slab in our DFT code, with a search for lower electronic states, 3 runs (90 to 98 atoms): 27 to 399 s each on 16 vCPUs (AMD EPYC).", "r²SCAN+rVV10 single point on a slab in our DFT code, with a search for lower electronic states, 2 runs (90 to 98 atoms): 126 to 160 s each on 16 vCPUs (AMD EPYC).", "optB88-vdW single point on a slab in our DFT code, with a search for lower electronic states, 2 runs (90 to 98 atoms): 44 to 103 s each on 16 vCPUs (AMD EPYC).", "RPBE single point on a slab in our DFT code, with a search for lower electronic states, 2 runs (90 to 98 atoms): 29 to 36 s each on 16 vCPUs (AMD EPYC).", "searches for saddles and their ends with a learned potential, and not DFT (98 atoms): 37 s on one shared H100.", "rev-vdW-DF2 force constants of an adsorbate by finite differences in our DFT code, 2 runs (98 atoms): 350 to 466 s each on 16 vCPUs (AMD EPYC)."]}